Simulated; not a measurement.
{"formula": "Cu2AuPS4", "space_group": "I-42m", "property": "Mössbauer parameters", "of": {"nucleus": "197Au"}, "method": {"name": "r²SCAN", "program": "dft", "known_error": "Those of linear gold(I) were 11 to 38% too small, and those of square-planar gold(III) up to 1.9 mm/s off, most of all where the measured one is near zero."}, "notes": ["Spin–orbit coupling is left out, which can move the gradients at and beside Au. In our tests it moved some heavy elements' by next to nothing, and Bi's in Bi₂Se₃ by over half.", "The line was fitted to shifts from −1.47 to +2.45 mm/s, so one outside that range may be further off.", "The remaining notes are on the crystal's structure and ground state.", "r²SCAN puts Cu's and Ag's filled d levels too high, so such a compound's gap is typically 0.6 to 1.1 eV too narrow, and can close."], "structure": {"cell": {"a": 5.42, "c": 9.953}, "sites": [["Cu", "4d", 0, 0.5, 0.25], ["Au", "2a", 0, 0, 0], ["P", "2b", 0, 0, 0.5], ["S", "8i", 0.2173, 0.2173, 0.3738]], "relaxed_in": "r²SCAN", "starting_structure": "a calculated one from the Alexandria database"}, "values": {"sites": {"Au": {"isomer_shift_mm_per_s": null, "quadrupole_splitting_mm_per_s": 2.15, "Vzz_1e21_V_per_m2": 20.3, "asymmetry": 0, "Vzz_axis": "along c"}}}, "ground_state": {"method": "r²SCAN", "program": "dft", "energy_above_hull_meV_per_atom": 59, "magnetic_order": "none"}, "notes_on_the_results": {"notes": ["The parameters are for atoms at rest. Velocities are for the γ ray of 77.3 keV. The splitting has the sign of eQVzz, for the ground level's tabulated quadrupole moment Q of +547 mb (Stone, IAEA, INDC(NDS)-0833, 2021).", "At Au the isomer shift comes out as −2.57 mm/s.", "By Löwdin's projections in the DFT code, Au's d orbitals hold 9.79 electrons, and dxy + dx²−y² − (dxz + dyz)/2 − dz² is +0.03, with z along the axis of Vzz. These counts move charge from anions to cations, so they compare only between sites with like neighbours, and to about 0.03 electron. A positive imbalance makes Vzz more positive, but uneven p orbitals, which aren't counted, often outweigh it.", "The isomer shift is against a source in Pt, from the density at the nucleus by a straight line that is fitted to the measured shifts of 12 sites. It misses those by nearly a fifth of their range, so the shift isn't given as a value."]}, "run_times": {"this_property": ["r²SCAN single point with electric field gradients (8 atoms, 245 k-points): 11 s on 4 vCPUs (Intel Xeon).", "r²SCAN single point (8 atoms, 245 k-points): 11 s on 4 vCPUs (AMD EPYC).", "Together these used 88 vCPU-seconds."]}}